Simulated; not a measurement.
{"material": "amorphous In₂O₃", "defect": "interstitial Cu", "method": "These results are calculated by density functional theory, in the hybrid HSE06 unless a key names another functional. The film is modelled by 6 periodic cells, with no surface, which were chosen from 8 for a low energy and a wide gap. First the learned potential PET-MAD-S 1.6 quenched them from the melt at about 60 K/ps, with springs to keep hot anions from pairing. r²SCAN then aged each by keeping whichever of over 100 local disturbances lowered it, and r²SCAN+rVV10 relaxed it to zero stress. Plain r²SCAN then relaxed its atoms once more. Each site is a random hollow of a cell. The film only relaxes about the defect, and isn't melted or annealed with it, so an impurity that was there during growth may be bonded otherwise. The search can move the defect by a bond or more, and to another place at each charge. Our plane-wave PAW DFT code relaxed each charge at fixed volume and spin, first in r²SCAN (500 eV) from distorted starts and from the neighbouring charges' structures, and then in HSE06 (450 eV) from the best of those, at the k-point (¼, ¼, ¼), with Γ too for the band edges. Spin–orbit coupling and zero-point motion are left out. Charged cells have Kumagai and Oba's correction, and vertical levels that of Gake et al., both in our own code, with the film's dielectric constants from perturbation theory in r²SCAN, at Γ in one to three of its cells.", "known_error": "In our tests, mostly on vacancies, H and main-group guests in oxides and nitrides, a site's thermodynamic level in HSE06 moved by 0.05 eV in VASP at the same structures (root mean square), by 0.2 in a cell four times as large, and by 0.2 with 60% more starts, which moved a mean of six sites by 0.1. Most hardly moved, and a few by 1 eV or more. Those starts moved HSE06's vertical levels by 0.4 eV, and formation energies in both HSE06 and r²SCAN by 0.2, apart from two sites in Si₃N₄. Where we compared them, HSE06's gaps of such cells lay from about 1.5 eV under measured ones (SiO₂ and AlN) to about 1 over (Nb₂O₅), so whether a level near an edge is in a real film's gap isn't settled.", "check_against_measurements": "In HSE06, eleven vertical levels in amorphous oxides were 0.9 eV from measured absorption, photoemission and detrapping energies (root mean square), which misses our bar of 0.6, though an absorption also has the attraction that these leave out. The error in a change was 1.2 eV, against 2.1 for predicting none. HSE06's thermodynamic levels in two silicate glasses failed against redox potentials in melts: under 80% of pairs were in order, and changes were worse than predicting none. A melt compensates each charge and these cells don't, and the errors follow the defect's charge, by about 1 eV for each unit.", "definitions": "A level is the Fermi level at which two relaxed charges are equal in energy, whatever barrier lies between them. A vertical level keeps the atoms of its first charge, and has no attraction between electron and hole. Each method's edges are its own highest filled and lowest empty levels of the same cell with nothing added. They can be tail states, and they and the film's own traps can lie on the miscoordinated atoms that a fast quench leaves. U is the level at which a charge gains an electron less that at which it loses one. It is given only at sites where every carrier is on or beside the defect, and the spin on the Cu changes in both steps with no bond between anions made or broken, so its mean needn't be the difference of the mean levels. A carrier counts as spread if under about half of it lies in a sphere of 15 atoms' volume. So small a cell can't hold a shallow, hydrogen-like state. A state with no unpaired electron is spin-restricted. Each method has its own state of each charge, which is the lowest that it found, except that one with a spread carrier has to be 0.7 eV lower to count, and one with a carrier trapped elsewhere 0.5 eV. Charges that weren't tried can be lower, as the film itself can trap further carriers. A bond is any contact within 0.45 Å of the covalent radii's sum that no third atom bridges at over 80°. Formation energies have the Fermi level at the method's own valence edge, and exchange atoms with fcc Cu. They leave out what the glass itself gained, where undoing the defect shows a gain. If the Cu held all the change, its formal valence would be the charge. An atom's spin or share is that in its Voronoi cell.", "charges_tried": ["+3", "+2", "+1", "0", "−1"], "site": "6 of 6", "place_angstrom": [9.87, 6.39, 8.37], "the_host_cells_atoms_by_number_of_bonds_in_r2scan": {"In": {"4": 2, "5": 14, "6": 26}, "O": {"3": 18, "4": 45}}, "structure_before_relaxing_made_from_the_r2scan_host": {"lattice_angstrom": [[11.259, -0.035, -0.654], [-0.027, 11.028, 0.091], [-0.638, 0.089, 11.024]], "positions_angstrom": {"In1": [0.72, 10.88, 9.2], "In2": [7.15, 8.45, 10.65], "In3": [4.49, 6.58, 10.65], "In4": [0.12, 1.04, 3.7], "In5": [6.17, 4.48, 4.5], "In6": [6.63, -0.08, 4.91], "In7": [7.61, 6.42, 7.94], "In8": [10.41, 7.83, 2.29], "In9": [1.18, 4.99, 9.66], "In10": [8.27, 10.17, 2.39], "In11": [10.81, 8.02, 9.07], "In12": [3.63, 9.6, 10.62], "In13": [7.71, 7.74, 4.87], "In14": [8.23, 2.53, 2.06], "In15": [1.79, 7.67, 4.61], "In16": [1.99, 6.27, 1.59], "In17": [2.97, 4.67, 5.1], "In18": [6.49, 0.82, 10.46], "In19": [0.87, 2.53, 6.79], "In20": [9.32, 2.75, 8.66], "In21": [5.06, 8.12, 2.64], "In22": [4.71, 7.29, 5.83], "In23": [-0.7, 5.95, 6.53], "In24": [1.87, 10.05, 2.02], "In25": [1.62, 2.41, 0.79], "In26": [3.01, 10.61, 6.04], "In27": [4.08, 4.63, 8.11], "In28": [4.63, 3.55, 1.15], "In29": [5.5, 9.62, 8.06], "In30": [9.04, 2.07, 5.19], "In31": [2.17, 7.76, 7.84], "In32": [10.31, 10.77, -0.1], "In33": [6.56, 4.09, 10.12], "In34": [7.63, 5.96, 1.83], "In35": [10.71, 9.65, 5.24], "In36": [3.25, 1.99, 3.69], "In37": [8.71, 10.1, 7.73], "In38": [10.16, 5.12, -0.29], "In39": [6.27, 1.98, 7.12], "In40": [0.11, 4.35, 3.65], "In41": [3.28, 1.84, 8.97], "In42": [5.28, 0.47, 1.94], "O43": [10.8, 5.76, 1.65], "O44": [1.98, 3.65, 8.28], "O45": [2.46, 2.71, 5.44], "O46": [6.4, 7.57, 1.16], "O47": [0.03, 9.66, 11.04], "O48": [4.36, 3.42, 9.99], "O49": [8.71, 8.06, 8.79], "O50": [2.01, 0.73, 7.52], "O51": [0.33, 6.61, 8.25], "O52": [1.97, 5.71, 3.6], "O53": [1.72, 1.25, 10.27], "O54": [8.78, 3.69, 0.42], "O55": [10.75, 9.52, 7.48], "O56": [9.86, 0.67, 8.89], "O57": [3.73, 7.26, 1.06], "O58": [8.85, 0.79, 0.81], "O59": [7.88, 0.71, 6.55], "O60": [6.47, 7.98, 6.83], "O61": [3.58, 1.78, 1.6], "O62": [7.17, 2.28, 9.05], "O63": [5.83, 5.66, 8.89], "O64": [2.01, 9.12, 9.42], "O65": [6.0, 6.63, 4.13], "O66": [10.35, 10.03, 3.13], "O67": [0.6, 0.63, 1.64], "O68": [1.29, 2.82, 2.88], "O69": [7.2, 10.22, 9.25], "O70": [0.07, 6.41, 10.91], "O71": [4.99, 0.82, 3.92], "O72": [8.54, 7.45, 2.99], "O73": [7.96, 0.91, 3.56], "O74": [4.39, 3.87, 3.46], "O75": [1.46, 9.16, 6.14], "O76": [-1.11, 3.02, 7.43], "O77": [10.92, 0.86, 5.14], "O78": [4.58, 0.19, 9.49], "O79": [11.7, 4.45, 5.03], "O80": [3.84, 8.84, 7.1], "O81": [8.66, 9.43, 5.66], "O82": [3.89, 9.91, 1.58], "O83": [-0.4, 3.61, 10.58], "O84": [6.63, 9.36, 3.66], "O85": [3.76, 8.4, 4.26], "O86": [5.19, 0.07, 6.49], "O87": [10.0, 2.68, 3.29], "O88": [10.95, 7.44, 4.43], "O89": [6.58, 10.27, 0.96], "O90": [7.65, 4.31, 3.07], "O91": [8.5, 6.41, -0.04], "O92": [9.36, 9.09, 0.81], "O93": [2.63, 6.5, 6.2], "O94": [7.21, 3.11, 5.65], "O95": [1.22, 8.18, 2.58], "O96": [2.67, 4.4, 0.62], "O97": [8.54, 6.17, 6.06], "O98": [4.43, 2.69, 7.41], "O99": [2.13, 0.1, 3.97], "O100": [5.13, 8.39, 9.74], "O101": [6.36, 2.08, 1.05], "O102": [3.0, 6.17, 9.16], "O103": [8.54, 4.75, 8.85], "O104": [4.83, 5.14, 6.11], "O105": [6.05, 4.98, 0.72], "Cu106": [9.87, 6.39, 8.37]}}, "gap_in_hse06_ev": 1.91, "gap_in_r2scan_ev": 0.88, "levels": [{"charges": "+3/+2", "above_valence_edge_in_hse06_ev": 0.59, "below_conduction_edge_in_hse06_ev": 1.33, "above_valence_edge_in_r2scan_ev": 0.28}, {"charges": "+2/+1", "above_valence_edge_in_hse06_ev": 2.03, "below_conduction_edge_in_hse06_ev": -0.11, "above_valence_edge_in_r2scan_ev": 1.27, "notes_on_hse06": ["Here it lies above the conduction edge, so charge +1 is at best metastable."]}, {"charges": "+1/0", "above_valence_edge_in_hse06_ev": null, "below_conduction_edge_in_hse06_ev": null, "notes_on_hse06": ["Here there is no value, as a carrier is spread over the cell at charge 0."]}, {"charges": "0/−1", "above_valence_edge_in_hse06_ev": null, "below_conduction_edge_in_hse06_ev": null, "notes_on_hse06": ["Here there is no value, as a carrier is spread over the cell at charge 0 and −1."]}], "vertical_levels": [{"from_charge": "+3", "to_charge": "+2", "above_valence_edge_in_hse06_ev": 1.72, "below_conduction_edge_in_hse06_ev": 0.19}, {"from_charge": "+2", "to_charge": "+3", "above_valence_edge_in_hse06_ev": -0.63, "below_conduction_edge_in_hse06_ev": 2.54, "notes_on_hse06": ["Here it lies within the valence band."]}, {"from_charge": "+1", "to_charge": "+2", "above_valence_edge_in_hse06_ev": -0.12, "below_conduction_edge_in_hse06_ev": 2.04, "notes_on_hse06": ["Here it lies within the valence band."]}], "u_by_charge_in_hse06_ev": {"+2": 1.44}, "states_in_hse06": [{"charge": "+3", "unpaired_electrons": 0, "carriers": "on or beside the defect", "lowest_of_the_charges_tried_at_fermi_levels": "below 0.59 eV", "formation_energy_in_r2scan_ev": -2.55, "correction_included_in_hse06_ev": 1.37, "bonds_of_the_added_Cu": "O at 1.79, O at 1.79, O at 1.85, O at 1.90 Å", "other_minima": [{"uncorrected_energy_over_this_in_hse06_ev": 0.34, "unpaired_electrons": 2, "carriers": "some trapped elsewhere in the film"}], "unpaired_electrons_tried_in_either_method": [0, 2], "starts": {"HSE06": 2, "r²SCAN": 25}, "largest_force_ev_per_angstrom": 0.016, "relaxed_positions_of_atoms_that_moved_over_0.15_angstrom": {"In2": [7.3, 8.33, 10.56], "In3": [4.67, 6.49, 10.54], "In5": [6.16, 4.28, 4.48], "In6": [6.44, -0.17, 4.91], "In7": [7.69, 6.4, 8.15], "In13": [8.02, 7.67, 5.04], "In14": [8.24, 2.43, 1.87], "In15": [1.88, 7.85, 4.56], "In16": [2.22, 6.44, 1.62], "In17": [2.99, 5.0, 4.77], "In18": [6.39, 0.6, 10.49], "In20": [9.19, 2.62, 9.05], "In21": [5.2, 8.31, 2.42], "In22": [5.11, 7.33, 5.49], "In23": [-0.08, 6.36, 6.53], "In26": [3.01, 10.78, 6.13], "In27": [4.02, 4.62, 7.95], "In29": [5.53, 9.41, 7.98], "In30": [8.94, 1.81, 5.11], "In31": [2.4, 7.74, 7.84], "In33": [6.37, 3.91, 10.16], "In34": [7.65, 5.98, 2.16], "In35": [10.81, 9.78, 5.24], "In36": [3.14, 2.14, 3.76], "In40": [-0.16, 4.33, 3.72], "In42": [5.19, 0.6, 2.0], "O43": [9.97, 5.73, 1.91], "O45": [2.16, 3.16, 5.31], "O46": [6.64, 7.46, 1.11], "O47": [0.19, 9.72, 11.04], "O49": [8.84, 8.18, 8.79], "O51": [0.5, 6.73, 8.47], "O52": [1.49, 5.72, 3.49], "O53": [1.62, 1.41, 10.23], "O54": [8.92, 3.44, 0.02], "O57": [3.89, 7.42, 0.82], "O58": [8.77, 0.63, 0.76], "O59": [7.74, 0.58, 6.49], "O60": [6.69, 7.83, 6.9], "O62": [7.03, 2.15, 9.09], "O63": [5.83, 5.45, 8.81], "O64": [2.14, 9.23, 9.25], "O65": [6.6, 6.31, 4.19], "O68": [1.13, 2.91, 2.84], "O70": [0.03, 6.49, 11.16], "O71": [4.94, 1.0, 4.0], "O72": [8.49, 7.95, 3.02], "O73": [7.83, 0.7, 3.55], "O75": [1.6, 9.27, 6.09], "O76": [-1.29, 2.76, 7.6], "O78": [4.48, 0.18, 9.7], "O79": [10.78, 4.39, 5.22], "O80": [4.01, 8.57, 6.8], "O84": [6.05, 8.98, 4.26], "O85": [3.78, 7.34, 3.81], "O86": [5.08, 0.01, 6.61], "O87": [9.87, 2.55, 3.21], "O88": [10.99, 7.69, 4.37], "O89": [6.48, 10.14, 1.38], "O90": [7.57, 4.08, 2.93], "O91": [8.49, 6.21, -0.67], "O92": [9.47, 8.98, 0.73], "O93": [2.04, 6.41, 6.16], "O96": [2.71, 4.55, 0.67], "O97": [9.03, 6.18, 6.3], "O99": [2.16, 0.23, 4.04], "O103": [8.63, 4.5, 8.17], "O104": [4.68, 5.28, 5.98], "Cu106": [9.44, 4.4, 6.57]}}, {"charge": "+2", "unpaired_electrons": 1, "carriers": "on or beside the defect", "lowest_of_the_charges_tried_at_fermi_levels": "above 0.59 eV", "formation_energy_in_r2scan_ev": -2.27, "correction_included_in_hse06_ev": 0.71, "bonds_of_the_added_Cu": "O at 1.88, O at 1.92, O at 2.01, O at 2.13 Å", "atoms_with_most_spin": [{"atom": "Cu106", "spin": 0.7}], "other_minima": [{"uncorrected_energy_over_this_in_hse06_ev": 0.18, "unpaired_electrons": 1}], "unpaired_electrons_tried_in_either_method": [1], "starts": {"HSE06": 3, "r²SCAN": 21}, "largest_force_ev_per_angstrom": 0.038, "relaxed_positions_of_atoms_that_moved_over_0.15_angstrom": {"In3": [4.6, 6.52, 10.57], "In5": [6.21, 4.35, 4.43], "In6": [6.45, -0.16, 4.92], "In7": [7.66, 6.44, 8.09], "In13": [7.98, 7.67, 4.97], "In14": [8.26, 2.46, 1.89], "In16": [2.16, 6.37, 1.62], "In17": [3.0, 4.96, 4.84], "In18": [6.43, 0.65, 10.48], "In20": [9.23, 2.62, 9.01], "In21": [5.11, 8.21, 2.5], "In22": [5.08, 7.37, 5.57], "In23": [-0.18, 6.29, 6.54], "In26": [2.96, 10.74, 6.14], "In30": [8.97, 1.81, 5.14], "In31": [2.34, 7.73, 7.84], "In33": [6.4, 3.94, 10.15], "In36": [3.17, 2.12, 3.78], "In40": [-0.13, 4.32, 3.72], "O43": [10.1, 5.71, 1.87], "O45": [2.23, 3.1, 5.36], "O47": [0.19, 9.68, 11.05], "O51": [0.46, 6.71, 8.46], "O52": [1.55, 5.69, 3.5], "O54": [8.89, 3.45, 0.07], "O57": [3.8, 7.41, 0.84], "O59": [7.72, 0.6, 6.49], "O60": [6.64, 7.93, 6.93], "O63": [5.87, 5.5, 8.84], "O64": [2.15, 9.24, 9.25], "O65": [6.49, 6.39, 4.21], "O70": [0.01, 6.44, 11.12], "O71": [4.99, 1.02, 3.98], "O72": [8.46, 7.93, 2.95], "O73": [7.84, 0.71, 3.55], "O76": [-1.31, 2.69, 7.63], "O79": [10.86, 4.34, 5.17], "O80": [3.94, 8.63, 6.84], "O84": [6.03, 9.01, 4.24], "O85": [3.74, 7.37, 3.91], "O86": [5.05, 0.04, 6.58], "O87": [9.88, 2.53, 3.22], "O88": [10.92, 7.64, 4.36], "O89": [6.54, 10.22, 1.25], "O90": [7.62, 4.18, 2.89], "O91": [8.4, 6.27, -0.24], "O92": [9.46, 9.01, 0.72], "O93": [1.99, 6.38, 6.18], "O97": [8.92, 6.24, 6.25], "O103": [8.77, 4.7, 8.52], "O104": [4.67, 5.31, 6.05], "Cu106": [9.29, 4.38, 6.61]}}, {"charge": "+1", "unpaired_electrons": 0, "carriers": "on or beside the defect", "formation_energy_in_r2scan_ev": -1.0, "correction_included_in_hse06_ev": 0.32, "bonds_of_the_added_Cu": "O at 1.82, O at 1.83 Å", "other_minima": [{"uncorrected_energy_over_this_in_hse06_ev": 0.16, "unpaired_electrons": 0}, {"uncorrected_energy_over_this_in_hse06_ev": 0.27, "unpaired_electrons": 0}], "unpaired_electrons_tried_in_either_method": [0, 2], "starts": {"HSE06": 3, "r²SCAN": 21}, "largest_force_ev_per_angstrom": 0.041, "relaxed_positions_of_atoms_that_moved_over_0.15_angstrom": {"In2": [7.08, 8.54, 10.79], "In5": [6.01, 4.47, 4.41], "In7": [7.62, 6.54, 8.16], "In23": [-0.48, 6.09, 6.51], "In30": [9.07, 1.92, 5.16], "In34": [7.72, 5.85, 1.74], "O54": [8.69, 3.86, 0.51], "O72": [8.61, 7.21, 3.05], "O91": [8.48, 6.48, -0.19], "O97": [8.75, 6.29, 6.24], "Cu106": [8.11, 4.59, 6.1]}}, {"charge": "0", "unpaired_electrons": 1, "carriers": "some spread over the cell", "bonds_of_the_added_Cu": "O at 1.83, O at 1.83 Å", "atoms_with_most_spin": [{"atom": "Cu106", "spin": 0.03}], "other_minima": [{"uncorrected_energy_over_this_in_hse06_ev": 0.12, "unpaired_electrons": 1}, {"uncorrected_energy_over_this_in_hse06_ev": 0.15, "unpaired_electrons": 1}], "unpaired_electrons_tried_in_either_method": [1], "starts": {"HSE06": 4, "r²SCAN": 21}, "largest_force_ev_per_angstrom": 0.038, "relaxed_positions_of_atoms_that_moved_over_0.15_angstrom": {"In2": [7.09, 8.54, 10.78], "In5": [6.01, 4.47, 4.41], "In7": [7.62, 6.55, 8.16], "In23": [-0.48, 6.09, 6.51], "In30": [9.07, 1.92, 5.16], "In34": [7.72, 5.85, 1.74], "O54": [8.69, 3.86, 0.51], "O72": [8.61, 7.22, 3.05], "O91": [8.48, 6.48, -0.19], "O97": [8.75, 6.3, 6.23], "Cu106": [8.12, 4.58, 6.11]}}, {"charge": "−1", "unpaired_electrons": 0, "carriers": "some spread over the cell", "bonds_of_the_added_Cu": "O at 1.84, O at 1.84 Å", "other_minima": [{"uncorrected_energy_over_this_in_hse06_ev": 0.08, "unpaired_electrons": 0}], "unpaired_electrons_tried_in_either_method": [0], "starts": {"HSE06": 3, "r²SCAN": 18}, "largest_force_ev_per_angstrom": 0.029, "relaxed_positions_of_atoms_that_moved_over_0.15_angstrom": {"In2": [7.09, 8.54, 10.77], "In5": [6.01, 4.47, 4.41], "In7": [7.62, 6.55, 8.15], "In23": [-0.48, 6.08, 6.51], "In30": [9.07, 1.92, 5.16], "In34": [7.73, 5.85, 1.74], "O54": [8.69, 3.86, 0.51], "O72": [8.61, 7.22, 3.06], "O91": [8.48, 6.48, -0.18], "O97": [8.75, 6.3, 6.23], "Cu106": [8.12, 4.58, 6.11]}}]}